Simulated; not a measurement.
{"formula": "CoPO4", "space_group": "Pca2_1", "property": "relaxed structure and formation energy", "method": {"name": "r²SCAN+U (U = 2.3 eV on Co)", "program": "dft", "known_error": "On oxides and halides with a U in our tests, it missed measured formation enthalpies by 0.03 eV per atom and volumes by 1% on average. Its competing phases and elements may have used any of our builds. Put on one zero, their energies agreed within 0.13 meV per atom in nine of ten, but about one magnetic run in fifty ended in another state."}, "notes": ["The hull is built from a list of measured and predicted phases of these elements, in the same method. Most of those were relaxed by a learned potential and then loosely by DFT, which in a few left the potential's cell as it was.", "The energies of the metals with a U, and of O₂, F₂ and Cl₂, each have a shift that is fitted to measured formation enthalpies.", "A label such as Co1 counts that element's sites, in the structure's order.", "The formation energy is relative to Co's fitted energy, black P (measured enthalpies usually start from red P or else from white P, which lies higher) and O₂'s fitted energy.", "In our tests on oxides, the gap in r²SCAN with a U missed measured ones by 0.5 eV on average, and was about as often too wide as too narrow.", "r²SCAN+U can choose the wrong magnetic order, or give one to a crystal that really has none."], "caution": "Some of these results are doubtful; see the notes after them.", "structure": {"cell": {"a": 10.237, "b": 5.222, "c": 13.396}, "sites": [["Co", "4a", 0.032, 0.1009, 0], ["Co", "4a", 0.2126, 0.4821, 0.2484], ["P", "4a", 0.0373, 0.6028, 0.8743], ["P", "4a", 0.2178, 0.9865, 0.6267], ["O", "4a", -0.0047, 0.5612, 0.4665], ["O", "4a", -0.0034, 0.8804, 0.8961], ["O", "4a", 0.0367, 0.4887, 0.281], ["O", "4a", 0.0706, 1.0071, 0.6052], ["O", "4a", 0.1847, 0.5886, 0.8542], ["O", "4a", 0.2072, 0.0815, 0.0348], ["O", "4a", 0.2513, 0.1438, 0.2206], ["O", "4a", 0.2531, 0.7045, 0.6457]], "relaxed_in": "r²SCAN+U (U = 2.3 eV on Co)", "before_relaxation": {"source": "a calculated one from the Materials Project", "space_group": "Pca2_1", "cell": {"a": 10.465, "b": 5.229, "c": 13.472}, "sites": [["Co", "4a", 0.0331, 0.0716, 0], ["Co", "4a", 0.2154, 0.4469, 0.2482], ["P", "4a", 0.0331, 0.5645, 0.8738], ["P", "4a", 0.2202, 0.951, 0.6249], ["O", "4a", 0.0042, 0.5896, 0.468], ["O", "4a", 0.0073, 0.8519, 0.8939], ["O", "4a", 0.0452, 0.5127, 0.2808], ["O", "4a", 0.0757, 0.9959, 0.6064], ["O", "4a", 0.1767, 0.5171, 0.8538], ["O", "4a", 0.2052, 0.0397, 0.0313], ["O", "4a", 0.238, 0.1022, 0.2185], ["O", "4a", 0.2454, 0.6624, 0.6425]]}}, "values": {"formation_energy_eV_per_atom": -1.887, "energy_above_hull_meV_per_atom": 69, "band_gap_eV": 1.6, "gap_is_direct": false, "least_direct_gap_eV": 1.63, "density_g_per_cm3": 2.85, "volume_Å3_per_atom": 14.92, "magnetic_order": "ferrimagnetic", "kind_of_order_is_decided_in_this_method": true, "net_moment_μB_per_formula_unit": 0.0, "dimensions_of_bonding": 3, "is_polar": true, "nearest_neighbours_Å": {"P–O": 1.53, "Co–O": 1.83}, "neighbours": {"Co1 and Co2": "4 O at 1.83 to 1.86 Å [CoO₄ tetrahedron, angles 105 to 114°]", "P1 and P2": "4 O at 1.53 to 1.54 Å", "O1, O2, O3, O4, O5, O6, O7 and O8": "1 P at 1.53 to 1.54 Å and 1 Co at 1.83 to 1.86 Å (P–O–Co 132 to 141°)"}, "lowest_mixture_of_other_formulas": [{"formula": "Co2P2O7", "space_group": "P2_1/c", "share_of_atoms": 0.917, "formation_energy_eV_per_atom": -2.133, "structure_is_from": "the Materials Project"}, {"formula": "O2", "share_of_atoms": 0.083}], "energy_above_that_mixture_meV_per_atom": 69}, "notes_on_the_results": {"notes": ["DFT reaches this structure both by itself and after a learned potential has taken the relaxation's first steps. No distortion of lower symmetry was looked for, except any that an order of spins or orbitals brings, so the crystal may be unstable against one.", "Through its 4 O, each Co shares corners with 4 P. Through its 4 O, each P shares corners with 4 Co.", "Another structure of this formula, one from the Materials Project in space group Cmcm, lies 54 meV per atom below the crystal. That structure has a formation energy of −1.941 eV per atom and 10.6 Å³ per atom, and is listed with 12 atoms in its primitive cell. On its own mesh of k-points, that structure's gap is 1.4 eV in r²SCAN+U (a full calculation may find another magnetic order, and a gap that differs by about 1 eV).", "Another structure of this formula, one from the Materials Project in space group Pnma, lies 47 meV per atom below the crystal.", "Its opposed Co moments are equal, as in an antiferromagnet, and it counts as ferrimagnetic only because no symmetry relates their sites.", "Occupations of the d shells' natural orbitals, out of 1 for each spin, with U = 2.3 eV on Co: Co1, majority 1.00 × 2, 0.99 × 3 and minority 1.00, 0.28, 0.25, 0.20, 0.17; Co2, majority 1.00 × 2, 0.99 × 3 and minority 1.00, 0.27, 0.25, 0.22, 0.16.", "The electrons with a U may settle in several states, and this is the lowest that a search found in this cell.", "The band gap runs from the top of the valence bands at a point near k = (0, 0.31, 0) in the spin of the positive moments to the bottom of the conduction bands at the zone-boundary point k = (0, 0.5, 0) in the other. At their nearest, the two edges' k-points lie 0.22 Å⁻¹ apart. The least direct gap within one spin lies at the zone-boundary point k = (0, 0.5, 0). Here k is in the reciprocal axes of the conventional cell."]}, "run_times": {"relaxation_and_ground_state": ["The learned potential PET-OMat, first guess at the structure, which DFT may not use (48 atoms): 17 s on 4 vCPUs (Intel Xeon).", "r²SCAN+U single point, 59 runs (spin-polarised): from 11 s (48 atoms, 8 k-points, light settings) to 3.4 min (96 atoms, 36 k-points) on 16 vCPUs, summing to 27 min.", "r²SCAN+U single point, 5 runs (48 atoms, 8 k-points, light settings): from 37 s to 58 s (spin-polarised) on 4 vCPUs (Intel Xeon), summing to 3.9 min.", "r²SCAN+U search for the lowest filling of the orbitals, 3 runs (48 atoms, 4 k-points, spin-polarised, light settings): 91 s to 19 min each on 4 vCPUs (Intel Xeon), summing to 33 min.", "r²SCAN+U relaxation, 3 runs (48 atoms, spin-polarised): from 35 s (16 k-points, 2 steps) to 72 s (8 k-points, 7 steps) on 16 vCPUs (Intel Xeon), summing to 3.0 min.", "r²SCAN+U single point with band energies, 2 runs (48 atoms, 72 k-points, spin-polarised): 83 s (bands at 11 k-points) and 2.8 min (bands at 38 k-points) on 16 vCPUs (Intel Xeon).", "Together these used 11 vCPU-hours."]}}